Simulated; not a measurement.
{"formula": "K2PuAl2Sb4", "space_group": "C2/m", "property": "magnetic ground state among collinear orders", "method": {"name": "r²SCAN+rVV10", "program": "dft", "known_error": "On compounds of Ce, Yb and the actinides in our tests, it told rightly whether a magnet has a net moment or is an antiferromagnet in 29 of 41, and gave moments to 30 of 43 that have no magnetic order."}, "notes": ["The moments are spins alone, and a site's is that within a sphere whose radius is about 0.4 of its atom's shortest bond.", "The values with spin–orbit coupling rest on a further run, with no atom moved and the spins started along c. All the others leave it out. A small change in an actinide's spin doesn't show that the coupling matters little.", "A partly filled 5f shell has several states in r²SCAN, and a calculation can end in one that is up to 0.1 eV per atom above the lowest, with another gap and another ranking of the magnetic orders.", "The moments on plutonium are the spins alone, without the orbital moment, which opposes the spin and is usually as large or larger. The real moments on plutonium, and their order, may be quite different, or they may vanish. With five 5f electrons plutonium's real moment is about 1 μB at most, and with six it is zero, so a larger spin here doesn't mean a larger real moment.", "The fillings of the 5f orbitals in these states weren't compared, so some of the difference between them may not be a coupling of the spins.", "The ground state's two gaps alone don't show whether spin–orbit coupling has inverted the bands."], "caution": "Some of these results are doubtful; see the notes after them.", "values": {"magnetic_order": "antiferromagnetic", "kind_of_order_is_decided_in_this_method": true, "net_moment_μB_per_formula_unit": 0.0, "site_moments_μB": {"Pu": [4.88, -4.88]}, "with_spin_orbit": {"sizes_of_spin_moments_μB": {"Pu": 4.62}}, "without_it_on_the_same_k_points": {"sizes_of_spin_moments_μB": {"Pu": 4.88}}, "list_of_orders_from_another_structure_or_filling": [{"order": "spins opposed in all of the Pu–Pu pairs at 4.38 Å, none at 8.36 Å and half at 8.46 Å", "energy_meV_per_magnetic_atom": -73}, {"order": "the ground state's order (spins opposed in all of the Pu–Pu pairs at 4.38 Å, all at 8.36 Å and half at 8.46 Å)", "energy_meV_per_magnetic_atom": -73}, {"order": "spins opposed in none of the Pu–Pu pairs at 4.38 Å, all at 8.36 Å and all at 8.46 Å", "energy_meV_per_magnetic_atom": -64}, {"order": "spins opposed in none of the Pu–Pu pairs at 4.38 Å, all at 8.36 Å and none at 8.46 Å", "energy_meV_per_magnetic_atom": -51}, {"order": "parallel spins", "energy_meV_per_magnetic_atom": 0}]}, "structure": {"cell": {"a": 16.384, "b": 4.361, "c": 8.379, "beta": 108.39}, "sites": [["K", "4i", 0.1307, 0, 0.5538], ["Pu", "2a", 0, 0, 0], ["Al", "4i", 0.3292, 0, 0.0235], ["Sb", "4i", 0.2055, 0, 0.1851], ["Sb", "4i", 0.4853, 0, 0.2494]], "relaxed_in": "r²SCAN+rVV10", "starting_structure": "a calculated one from the Alexandria database"}, "ground_state": {"method": "r²SCAN+rVV10", "program": "dft", "energy_above_hull_meV_per_atom": 42}, "notes_on_the_results": {"notes": ["By their coarse meshes of k-points, the list's energies can be several meV off.", "The runs in the list of orders had another structure, spin state or filling of the orbitals than the ground state, so their energies don't measure the coupling of its spins.", "Spins are opposed in all of the Pu–Pu pairs at 4.36 Å. The spins form alternating (1 1 −1) layers, 3.9 Å apart.", "This is the lowest state found from six collinear starts. The list's distances and energies, per Pu, are from rougher runs with fewer k-points, on the structure to which parallel spins first relaxed. With the two compared states relaxed and with the full k-points, this state lies 38 meV per Pu below parallel spins. The order that is lowest in the list has no final run to set against this one, so the pattern of the opposed spins is in doubt. The list leaves out further states, from −2.8 up.", "Parallel spins gain 34 meV per Pu by a distortion that changes the crystal's symmetry, to which an opposed order led, and the comparison allows for that. Much of that gain may come from another filling of the f orbitals, and not from the atoms' moves.", "In r²SCAN+rVV10, a gap as narrow as this crystal's is often half the real one, or less."]}}